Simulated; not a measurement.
{"formula": "CrPd6Au5", "space_group": "P2/m", "property": "Bader charges", "method": {"name": "r²SCAN, with Bader's analysis of the density", "program": "our DFT code", "known_error": "In our tests on over 100 crystals, our DFT code's and VASP's mean charges of an element differed by 0.01 e in the median, and by about 0.3 e at most, in perchlorates, where our DFT code's match a calculation with all the electrons."}, "notes": ["Sites are numbered by element in the order of the structure's list, and are given only where an element's atoms differ by 0.05 e or more.", "A Bader charge is not an oxidation state: in a salt it's usually smaller, and in an alloy it also counts how the atoms share the space.", "Our own script averages the atoms' charges, and gives any maximum of the density on a bond between two like atoms of a non-metal or metalloid to those atoms.", "Electrons between the atoms, as in an electride, count as an atom's unless the density has a maximum there.", "The values leave out spin–orbit coupling.", "The remaining notes are on the crystal's structure and ground state.", "r²SCAN puts the magnetic metals Cr, Fe and Co too low in energy beside many of their compounds, so one that has been made can seem unstable, most of all where that element is among its competing phases.", "r²SCAN can give a metal moments that are too large, or that the real one lacks, and can choose the wrong order."], "caution": "The crystal's structure or ground state is in some doubt; see the notes after the results.", "structure": {"cell": {"a": 4.842, "b": 5.717, "c": 6.915, "beta": 91.81}, "sites": [["Cr", "1a", 0, 0, 0], ["Pd", "2j", 0.5, 0.245, 0], ["Pd", "4o", 0.1633, 0.2467, 0.3281], ["Au", "1b", 0, 0.5, 0], ["Au", "2m", 0.332, 0, 0.6683], ["Au", "2n", 0.3355, 0.5, 0.667]], "relaxed_in": "r²SCAN", "starting_structure": "a calculated one from the Alexandria database"}, "values": {"mean_charges_e": {"Cr": 1.05, "Pd": -0.04, "Au": -0.16}, "charges_of_unlike_sites_e": {"Pd1": -0.09, "Pd2": -0.02, "Au1": -0.26, "Au2": -0.18, "Au3": -0.09}, "mean_basin_volumes_Å3": {"Cr": 11.0, "Pd": 15.5, "Au": 17.5}}, "ground_state": {"method": "r²SCAN", "program": "our DFT code", "energy_above_hull_meV_per_atom": 15, "magnetic_order": "antiferromagnetic"}, "notes_on_the_results": {"notes": ["The remaining notes are on the crystal's structure and ground state.", "Another structure of this formula, one built by analogy with a form of Pd₆Au₅Ge, in space group Immm, lies 6 meV per atom below the crystal."]}, "run_times": {"this_property": ["Our DFT code, r²SCAN single point with Bader charges (24 atoms, 240 k-points, spin-polarised): 2.9 min on 16 vCPUs (AMD EPYC)."]}}